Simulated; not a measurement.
{"formula": "PtAs2", "space_group": "Pa-3", "property": "relaxed structure and ground state", "method": {"name": "RPBE", "program": "dft", "in_general": "The crystal is relaxed with density functional theory in a plane-wave PAW code, using RPBE, a GGA functional, with spin. DFT starts from a learned potential's guess (PET-MAD or PET-OMat) where that lies near the starting structure, and from the starting structure too where the guess goes far. A few collinear magnetic orders are tried wherever a moment survives, and the relaxation keeps the starting symmetry unless such an order lowers it. All this is at 0 K, for perfectly ordered crystals, without zero-point energy, spin–orbit coupling, a Hubbard U or long-range dispersion forces."}, "values": {"volume_Å3_per_atom": 18.87, "density_g_per_cm3": 10.12, "formation_energy_eV_per_atom": -0.443, "band_gap_eV": 0.0, "magnetic_order": "none"}, "structure": {"cell": {"a": 6.095}, "sites": [["Pt", "4a", 0, 0, 0], ["As", "8c", 0.3835, 0.3835, 0.3835]], "relaxed_in": "RPBE", "starting_structure": "a measured one from the Crystallography Open Database", "before_relaxation": {"space_group": "Pa-3", "cell": {"a": 5.967}, "sites": [["Pt", "4a", 0, 0, 0], ["As", "8c", 0.383, 0.383, 0.383]]}}, "measured": ["Measured at an unlisted temperature: a = 5.967 Å (Stassen and Heyding, Canadian Journal of Chemistry, 1968; COD 9012408). The relaxed volume is 6.6% larger. In the measured cell, the relaxed fractional coordinates put every atom within 0.01 Å of its measured place."], "notes_on_the_results": {"notes": ["Relaxed PtAs₂: space group Pa-3, 12 atoms in the primitive cell, 18.87 Å³ per atom, 10.12 g/cm³", "Neighbours: Pt has 6 As at 2.54 Å [PtAs₆ octahedron, angles 86 to 94°]. As has 1 As at 2.46 Å and 3 Pt at 2.54 Å.", "Formation energy: −0.443 eV per atom, from fcc Pt (space group Fm-3m) and grey As (space group R-3m).", "Magnetism: no moments. No lower state came from starting with parallel spins.", "Band gap (RPBE): none, or under 0.05 eV, as the valence and conduction bands touch or nearly do. They are at most 0.02 eV apart, and the search goes no further. The density of states at the Fermi level, averaged over about 0.1 eV, is under 0.02 per eV per atom."]}, "run_times": {"this_calculation": ["RPBE single point, 6 runs (12 atoms): from 5 s (128 k-points, light settings) to 18 s (128 k-points, spin-polarised, light settings) on 4 vCPUs, summing to 62 s.", "RPBE relaxation (12 atoms, 5×5×5 k-mesh, 5 steps): 20 s on 4 vCPUs (Intel Xeon).", "RPBE single point with band energies, 3 runs (12 atoms, 250 k-points): from 14 s (bands at 15 k-points) to 37 s (bands at 70 k-points) on 4 vCPUs (AMD EPYC), summing to 68 s.", "RPBE single point with band energies (12 atoms, 250 k-points, bands at 197 k-points): 10 s on 16 vCPUs (AMD EPYC).", "Together these used 13 vCPU-minutes."]}}